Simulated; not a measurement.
{"formula": "In2AlN3", "space_group": "Cmc2_1", "property": "point defect", "of": {"defect": "Eu on In's site"}, "method": {"name": "r²SCAN supercell at one k-point, searched from several starting structures in PBEsol, relaxed in VASP, given its energies by single points in our DFT code, corrected for its size, and set against HSE06's band edges", "program": "VASP 6.6.1 for the supercells' structures, with our DFT code for their energies, our DFT code for the band edges and the permittivity, and pydefect 0.10.1 for the correction", "known_error": "Levels of a 4f shell weren't checked against measurement, but in r²SCAN Eu's lay 1.1 and 2.9 eV nearer the valence band, in two crystals, than an empirical model of spectra puts them; formation energies were 0.5 eV off for Schottky and Frenkel pairs, nearly all in halides, and a like calculation of neutral oxygen vacancies was 0.8 eV off. All those tests but the oxygen vacancies' had VASP's energies for the supercells, and not our DFT code's. The cells weren't relaxed again in our DFT code, which would usually change the energies only slightly."}, "notes": ["Charges from +2 to −2 were calculated, in a supercell of 72 atoms whose images lie 10.2 Å apart. There, at one mean-value k-point, away from Γ, VASP relaxed 17 defect structures with PBEsol, and then, with r²SCAN, the best at each charge that the defect held. A relaxation stops, often at its first step in the second functional, once it is predicted to gain under 4 meV more in the first or 8 meV in the second, and that gain is counted. One that runs out of steps may have up to 50 meV left. The size correction (after Kumagai and Oba) uses a static permittivity of 10.5 to 12.1 by axis.", "Where Eu has a partly filled d or f shell, its levels are less sure, since r²SCAN misplaces such a shell. Spin–orbit coupling is left out, though it is strong in the f shell of Eu.", "Each charge's spin was set by Hund's rule. An electron that might trap itself beside it wasn't sought. Only the nearest neighbours are listed, so longer bonds may be left out.", "The remaining notes are on the crystal's structure and ground state.", "The gap in r²SCAN is typically 20 to 30% too narrow, by our tests."], "caution": "Some of these results are doubtful; see the notes after them.", "structure": {"cell": {"a": 10.206, "b": 5.874, "c": 5.442}, "sites": [["In", "8b", 0.1619, 0.1736, 0], ["Al", "4a", 0, 0.341, 0.4976], ["N", "4a", 0, 0.3681, 0.1487], ["N", "8b", 0.1512, 0.1817, 0.601]], "relaxed_in": "r²SCAN", "starting_structure": "a calculated one from the Alexandria database"}, "values": {"host_band_gap_eV": 2.06, "stable_charges": [0], "further_charges_may_be_stable": true, "transition_levels": [], "formation_energy_with_fermi_level_at_valence_band_top_eV": {"0": 1.01, "-1": 3.33}, "formation_energy_with_fermi_level_in_mid_gap_eV": 1.01, "growth_for_these_energies": {"chemical_potentials_from_elements_at_0_K_eV": {"Eu": -2.15, "In": 0.0}, "in_equilibrium_with": ["the phases into which the crystal would decompose, in its place", "elemental In", "solid InN from the Materials Project", "solid EuInN from our own calculations"]}, "unpaired_electrons": {"0": 6}}, "ground_state": {"method": "r²SCAN", "program": "our DFT code", "energy_above_hull_meV_per_atom": 12, "magnetic_order": "none"}, "notes_on_the_results": {"notes": ["Aligned by the mean electrostatic potential, HSE06's valence-band top lies 0.55 eV below r²SCAN's, and its conduction-band bottom 0.13 eV above r²SCAN's, whose gap is 1.38 eV with the supercell's settings. Unless it is said below, a deep level stays put while those edges move, so its depth changes by that edge's shift.", "The formation energies and levels are from single points in our DFT code with r²SCAN, at the same k-point, on the structures that VASP relaxed: the perfect cell's and the defect's at charges of +1, 0, −1 and −2. The elements' energies are our DFT code's too, as the chemical potentials are. The structures, the spins, the orbitals that decide which states count and the relaxation that follows a capture are VASP's. So are r²SCAN's own gap and band edges above. Any other structure's energy is VASP's, plus the two codes' difference at the nearest of those charges.", "No negative state was found to be stable in the gap (though the crossing (0/−1) lies only 0.27 eV inside the conduction band). It isn't clear whether one of its orbitals shifts with a band edge from r²SCAN to HSE06, which leaves its donor level (between 1.72 and 2.06 eV below the conduction-band bottom) unsettled.", "At a charge of 0, with six unpaired electrons and 97% of the atoms' spin on one Eu, it has 4 N at 2.28 to 2.31 Å, where In had 4 N at 2.17 Å. At a charge of +1, with five unpaired electrons and 86% of the atoms' spin on one Eu, it has 4 N at 2.26 to 2.34 Å, where In had 4 N at 2.17 Å.", "By these energies the crystal can't form from N₂ at 1000 K and 1 bar (−1.03 eV for N), so, of the growths that its competing phases allow, the one that needs the least of that gas is taken, whether or not it is the best. These energies put the crystal 12 meV per atom above its competing phases of other formulas, which is within the functional's error, so it is taken as level with them, which narrows the chemical potentials' range or fixes them.", "At a charge of +1 the defect can capture an electron from the conduction-band bottom, which frees 1.72 eV. Its luminescence isn't settled, since its level (+1/0) turns on whether one of its orbitals moves with a band edge, which is in doubt, so these numbers are only for information. The atoms then move, by 1.7 amu^½ Å in mass-weighted distance, and give 0.26 eV to phonons, so the emission peaks at 1.46 eV. Of that relaxation, 0.12 eV is the correction for the cell's size, mostly for the ions' polarisation beyond it. The motion and its forces are only those within the cell. By the forces that set off that motion, the phonons' mean energy is 52 meV, and so the Huang–Rhys factor is 4.9. That makes the band 0.27 eV wide at half its height in the cold, and 0.31 eV at 300 K. The two states' parabolas cross 2.1 eV up, which is the classical barrier to capture without light. Any error in HSE06's gap passes into these energies.", "The energy at a charge of +1 turns on whether one of its orbitals shifts with a band edge from r²SCAN to HSE06, so neither that nor its levels are settled. Whether a charge more positive than 0 is stable isn't known, since that turns on an energy that this method can't give.", "These numbers aren't settled, and are only for information. With the Fermi level at the valence-band top, the formation energy came out at 0.67 eV at a charge of +1. Counted from the valence-band top, the runs put the level (+1/0) at 0.34 eV.", "With the Fermi level at the valence-band top, the formation energy is 6.89 eV at a charge of −2. By these runs that charge is never stable, and in a larger cell the defect may not keep it."]}, "run_times": {"this_property": ["Our DFT code, r²SCAN single point, 6 runs: from 8 s (12 atoms, 72 k-points) to 58 s (72 atoms, 1 k-point, spin-polarised, charged cell) on 4 vCPUs (Intel Xeon), summing to 4.3 min.", "Our DFT code, HSE06 single point with band energies (12 atoms, 90 k-points, bands at 1 k-point): 50 s on 16 vCPUs (AMD EPYC).", "Our DFT code, r²SCAN single point with band energies (12 atoms, 150 k-points, bands at 4 k-points): 12 s on 4 vCPUs (AMD EPYC).", "Our DFT code, r²SCAN DFPT Γ-point phonons, permittivity and Born charges with their ground state (12 atoms, 144 k-points, 576-point k-mesh for the density and further k-points of its own for the field's response): 8.1 min on 4 vCPUs (Intel Xeon 6975P-C).", "pydefect, finite-size charge corrections, 19 runs: 2 s each on 4 vCPUs, summing to 38 s.", "Its runs, timed or not, include those on the perfect crystal, and any on an element, but not those behind its hull of competing phases."]}}